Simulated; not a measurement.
{"formula": "Sr3P6O6N8", "space_group": "P-3", "property": "point defect", "of": {"defect": "Mn on Sr's site", "site": ["Sr", "2d", "1/3", "2/3", 0.1158]}, "method": {"name": "r²SCAN supercell at one k-point, searched from several starting structures in PBEsol, corrected for its size, and set against HSE06's band edges", "program": "VASP 6.6.1, with our DFT code for the band edges and the permittivity, and pydefect 0.10.1 for the correction", "known_error": "Twenty-nine levels of Ti to Cu, nearly all in tetrahedral semiconductors, were 0.2 eV from measured ones on average, but both in gaps of over 3.5 eV were 0.8 too high; formation energies were 0.5 eV off for Schottky and Frenkel pairs, nearly all in halides, and a like calculation of neutral oxygen vacancies was 0.8 eV off."}, "notes": ["The remaining notes are on the crystal's structure and ground state.", "The gap in r²SCAN is typically 20 to 30% too narrow, by our tests."], "caution": "Some of these results are doubtful; see the notes after them.", "structure": {"cell": {"a": 7.312, "c": 6.031}, "sites": [["Sr", "1a", 0, 0, 0], ["Sr", "2d", "1/3", "2/3", 0.1158], ["P", "6g", 0.176, 0.3982, 0.6104], ["O", "6g", 0.0739, 0.3641, 0.8387], ["N", "2d", "1/3", "2/3", 0.58], ["N", "6g", 0.0275, 0.3302, 0.3942]], "relaxed_in": "r²SCAN", "starting_structure": "a measured one from the Crystallography Open Database"}, "values": {"host_band_gap_eV": 6.01, "stable_charges": [0, -2, -3], "further_charges_may_be_stable": true, "transition_levels": [{"charges": "0/-2", "above_valence_band_eV": 4.57, "below_conduction_band_eV": 1.44}, {"charges": "-2/-3", "above_valence_band_eV": 5.03, "below_conduction_band_eV": 0.98}], "formation_energy_with_fermi_level_at_valence_band_top_eV": {"+2": 3.23, "+1": 3.19, "0": 2.9, "-1": 7.53, "-2": 12.04, "-3": 17.07}, "formation_energy_with_fermi_level_in_mid_gap_eV": 2.9, "growth_for_these_energies": {"chemical_potentials_from_elements_at_0_K_eV": {"Mn": -1.74, "Sr": -3.69}, "in_equilibrium_with": ["elemental P", "solid SrP₂N₄ from the Materials Project", "solid Sr₃(PO₄)₂ from the Materials Project", "solid MnP₄ from the Materials Project"]}, "unpaired_electrons": {"0": 5, "-2": 5, "-3": 2}, "capture_of_a_carrier": {"charge_before": -2, "captures": "hole", "zero_phonon_line_eV": 4.5, "relaxation_energy_eV": 2.02, "mean_phonon_energy_meV": 55, "huang_rhys_factor": null, "classical_barrier_to_nonradiative_capture_eV": 0.76, "emission_peak_if_radiative_eV": 2.48, "emission_width_at_300_K_eV": 0.88}}, "ground_state": {"method": "r²SCAN", "program": "our DFT code", "energy_above_hull_meV_per_atom": 0, "magnetic_order": "none"}, "notes_on_the_results": {"notes": ["Charges from +3 to −3 were calculated, in a supercell of 69 atoms whose images lie 9.5 Å apart. There, at one mean-value k-point, away from Γ, VASP relaxed 45 defect structures with PBEsol, and then, with r²SCAN, the best at each charge that the defect held. A relaxation stops, often at its first step in the second functional, once it is predicted to gain under 4 meV more in the first or 8 meV in the second, and that gain is counted. One that runs out of steps may have up to 50 meV left. The size correction (after Kumagai and Oba) uses a static permittivity of 9.9 to 12.9 by axis. Of two sites it is on the one that is lowest at a charge of +3, by 0.60 eV in PBEsol. Its other charges were started only there, and on another site its levels may differ.", "Aligned by the mean electrostatic potential, HSE06's valence-band top lies 0.63 eV below r²SCAN's, and its conduction-band bottom 0.24 eV above r²SCAN's, whose gap is 5.14 eV with the supercell's settings. Unless it is said below, a deep level stays put while those edges move, so its depth changes by that edge's shift.", "The level (0/−2) takes more than one electron at once, but there the charge −1 lies 0.06 eV higher, so near that a negative U isn't shown. No positive state was found to be stable in the gap (though the crossing (+1/0) lies only 0.29 eV inside the valence band).", "At a charge of 0, with five unpaired electrons and 97% of the atoms' spin on one Mn, it has 3 O at 2.08 to 3.00 Å and 3 N at 2.18 to 2.99 Å, where Sr had 6 O at 2.66 to 2.89 Å and 5 N at 2.80 to 3.23 Å (of which 3 O are now 3.04 to 3.87 Å away and 2 N are now 3.47 to 3.58 Å away), and lies 0.9 Å off the site. At a charge of −2, with five unpaired electrons and 95% of the atoms' spin on one Mn, it has 3 N at 2.12 to 2.70 Å and 2 O at 2.22 to 2.41 Å, where Sr had 6 O at 2.66 to 2.89 Å and 5 N at 2.80 to 3.23 Å (of which 4 O are now 3.15 to 4.01 Å away and 2 N are now 3.73 to 3.83 Å away), and lies 1.1 Å off the site, and one N atom has moved 1.2 Å towards the defect's site. At a charge of −3, with two unpaired electrons and 89% of the atoms' spin on one Mn, it has 2 P at 2.02 to 2.19 Å, 3 N at 2.08 to 2.14 Å and 1 O at 2.55 Å, where Sr had 6 O at 2.66 to 2.89 Å and 5 N at 2.80 to 3.23 Å (of which 5 O are now 3.20 to 4.98 Å away and 3 N are now 3.44 to 4.83 Å away), and lies 2.3 Å off the site, and one N atom has moved 1.3 Å away from the defect's site.", "By these energies the crystal can't form from N₂ and O₂ at 1000 K and 1 bar (−1.03 eV for N and −1.10 eV for O), so the growth that needs the least of those gases is taken, whether or not it is the best.", "At a charge of −2 the defect can capture a hole from the valence-band top, which frees 4.50 eV. The atoms then move, by 7.7 amu^½ Å in mass-weighted distance, and give 2.02 eV to phonons, so the emission peaks at 2.48 eV. Of that relaxation, 0.31 eV is the correction for the cell's size, mostly for the ions' polarisation beyond it. The motion and its forces are only those within the cell. By the forces that set off that motion, the phonons' mean energy is 55 meV, and so the Huang–Rhys factor is 37. That makes the band 0.79 eV wide at half its height in the cold, and 0.88 eV at 300 K. The two states' parabolas cross 0.76 eV up, which is the classical barrier to capture without light. Any error in HSE06's gap passes into these energies. This capture is at the level (−1/−2), 4.50 eV above the valence-band top and 1.51 eV below the conduction-band bottom. That isn't among the levels above, since the state at a charge of −1 misses being stable by 0.06 eV where it comes nearest. In that state, with four unpaired electrons and 96% of the atoms' spin on one Mn, it has 3 N at 2.15 to 2.78 Å, 2 O at 2.19 to 2.37 Å and 1 P at 2.54 Å, where Sr had 6 O at 2.66 to 2.89 Å and 5 N at 2.80 to 3.23 Å (of which 4 O are now 3.14 to 3.86 Å away and 2 N are now 3.57 Å away), and lies 1.0 Å off the site. Stiff modes rule the phonons' mean energy, and far softer ones the atoms' motion, so that Huang–Rhys factor can't be trusted. This isn't the light of a transition within Mn's own d or f shells, which wasn't calculated. The hole is taken from its band's edge, though by this method it first traps itself in this crystal, by 0.29 eV, which would lower the zero-phonon line by as much. In our tests in GaN, this method's emission peaks were 0.15 to 0.9 eV too low.", "At a charge of −3 at least one starting structure didn't settle, or rearranged the whole cell, and is left out. Where Mn has a partly filled d or f shell, its levels are less sure, since r²SCAN misplaces such a shell. At a charge of +1 the defect misses being stable only because an empty level with a wide orbital is taken to move with the valence-band top. If that level is really the defect's own, the defect may turn positive in the gap after all.", "With the Fermi level at the valence-band top, the formation energy is 7.04 eV at a charge of +3. By these runs that charge is never stable, and in a larger cell the defect may not keep it.", "With the Fermi level less than 0.32 eV below the conduction-band bottom its energy is below zero, so it would form until it had pushed the Fermi level back.", "At a charge of +2 and +1, where it isn't stable, the last carriers may be the band's own, which only so small a cell holds near the defect. By this method, the last electron at a charge of −2 and −3 is bound hardly more deeply, if at all, than one that traps itself in the perfect crystal, which gains 1.40 eV with its self-interaction avoided. So it may belong or pass to the host, and those charges may not be stable. At a charge of −3 it has moved so far that it is really an interstitial beside a vacancy. Only the nearest neighbours are listed, so longer bonds may be left out. HSE06 often makes so wide a gap too narrow, by a few tenths of an eV or, in the widest, by over 2 eV, so levels may lie further from one edge or both than is given, and one just inside the true gap may be missed. The edges' error also passes into the formation energies of charged states, and of those with a shallow or localised carrier."]}, "run_times": {"this_property": ["Our DFT code, r²SCAN single point (23 atoms, 4×4×4 k-mesh): 12 s on 4 vCPUs (AMD EPYC).", "Our DFT code, HSE06 single point with band energies (23 atoms, 3×3×3 k-mesh, bands at 2 k-points): 49 s on 16 vCPUs (AMD EPYC).", "Our DFT code, r²SCAN single point with band energies (23 atoms, 80 k-points, bands at 4 k-points): 10 s on 4 vCPUs (AMD EPYC).", "Our DFT code, r²SCAN DFPT Γ-point phonons, permittivity and Born charges with their ground state (23 atoms, 4×4×4 k-mesh, further k-points of its own for the field's response): 53 s on 16 vCPUs (AMD EPYC).", "pydefect, finite-size charge corrections, 49 runs: 2 to 3 s each on 4 vCPUs, summing to 1.9 min.", "Its runs, timed or not, include those on the perfect crystal, and any on an element, but not those behind its hull of competing phases."]}}